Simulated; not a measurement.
{"formula": "DyPaMoO6", "space_group": "P4_2nm", "property": "relaxed structure and formation energy", "method": {"name": "r²SCAN", "program": "Our DFT code, and our DFT code for spin–orbit coupling", "known_error": "On compounds of Pa to Cm in our tests, with or without rVV10, it missed over 50 measured formation enthalpies by 0.07 to 0.08 eV per atom and 147 volumes by 2.2% on average. Its competing phases and elements may have used any of our builds. Put on one zero, their energies agreed within 0.13 meV per atom in nine of ten, but about one magnetic run in fifty ended in another state."}, "notes": ["A learned potential took the relaxation's first steps, and DFT finished it. No distortion of lower symmetry was looked for, except any that an order of spins or orbitals brings, so the crystal may be unstable against one.", "The values with spin–orbit coupling rest on a further run, with no atom moved and the spins started along c. All the others leave it out. With Pa to Cm we haven't tested the coupling's effect on the formation energy against measurement, and it can differ much between functionals and between programs.", "The hull is built from a list of measured and predicted phases of these elements, in the same method. Most of those were relaxed by a learned potential and then loosely by DFT, which in a few left the potential's cell as it was.", "A label such as O1 counts that element's sites, in the structure's order.", "Our list of phases has no other structure of this formula, so none was compared.", "Few compounds of Pa have been made, so a missing competing phase is likelier than usual.", "Dy is calculated as trivalent, with its 4f electrons held in the core, so their moment and levels are left out. Its PAW file is pslibrary's, regenerated with an added f projector that was set by agreement with VASP.", "Protactinium has no stable isotope, so this crystal is radioactive.", "r²SCAN can choose the wrong magnetic order, or give one to a crystal that really has none."], "caution": "Some of these results are doubtful; see the notes after them.", "structure": {"cell": {"a": 4.958, "c": 10.17}, "sites": [["Dy", "2a", 0, 0, 0], ["Pa", "2a", 0, 0, 0.335], ["Mo", "2a", 0, 0, 0.6676], ["O", "4c", 0.1827, 0.1827, 0.5108], ["O", "4c", 0.192, 0.192, 0.8233], ["O", "4c", 0.2108, 0.2108, 0.174]], "relaxed_in": "r²SCAN", "before_relaxation": {"source": "a calculated one from the Alexandria database", "space_group": "P4_2nm", "cell": {"a": 5.02, "c": 10.253}, "sites": [["Dy", "2a", 0, 0, 0], ["Pa", "2a", 0, 0, 0.3367], ["Mo", "2a", 0, 0, 0.6692], ["O", "4c", 0.1844, 0.1844, 0.5089], ["O", "4c", 0.195, 0.195, 0.8248], ["O", "4c", 0.2087, 0.2087, 0.1746]]}}, "values": {"formation_energy_eV_per_atom": -3.197, "energy_above_hull_meV_per_atom": 198, "band_gap_eV": 0.48, "gap_is_direct": false, "least_direct_gap_eV": 0.55, "density_g_per_cm3": 7.78, "volume_Å3_per_atom": 13.89, "magnetic_order_without_4f_moments": "ferromagnetic", "kind_of_order_is_decided_in_this_method": false, "net_moment_without_4f_moments_μB_per_formula_unit": 2.0, "formation_energy_with_spin_orbit_eV_per_atom": -3.21, "band_gap_with_spin_orbit_eV": 0.49, "dimensions_of_bonding": 3, "is_polar": true, "nearest_neighbours_Å": {"Mo–O": 2.03, "Pa–O": 2.16, "Dy–O": 2.23}, "neighbours": {"Dy": "6 O (2 at 2.23, 2 at 2.25 and 2 at 2.31 Å) [DyO₆ octahedron, angles 74 to 103°]", "Pa": "6 O (2 at 2.16, 2 at 2.20 and 2 at 2.21 Å) [PaO₆ octahedron, angles 71 to 102°]", "Mo": "6 O (2 at 2.03, 2 at 2.05 and 2 at 2.08 Å) [MoO₆ octahedron, angles 78 to 101°]", "O1": "1 Mo at 2.05 Å, 1 Pa at 2.20 Å and 1 Dy at 2.23 Å", "O2": "1 Mo at 2.08 Å, 1 Pa at 2.16 Å and 1 Dy at 2.25 Å", "O3": "1 Mo at 2.03 Å, 1 Pa at 2.21 Å and 1 Dy at 2.31 Å"}, "shortest_distances_of_other_pairs_Å": {"Dy–Mo": 3.38, "Pa–Mo": 3.38, "Dy–Pa": 3.41}, "lowest_mixture_of_other_formulas": [{"formula": "DyPaO4", "space_group": "P4/mmm", "share_of_atoms": 0.667, "formation_energy_eV_per_atom": -4.038, "structure_is_from": "the Materials Project"}, {"formula": "MoO2", "space_group": "P2_1/c", "share_of_atoms": 0.333, "formation_energy_eV_per_atom": -2.11, "structure_is_from": "the Materials Project"}], "energy_above_that_mixture_meV_per_atom": 198}, "notes_on_the_results": {"notes": ["Through its 6 O, Dy shares edges with 1 Pa and 1 Mo, and corners with 4 Pa and 4 Mo. Through its 6 O, Pa shares edges with 1 Dy and 1 Mo, and corners with 4 Dy and 4 Mo. Through its 6 O, Mo shares edges with 1 Dy and 1 Pa, and corners with 4 Dy and 4 Pa.", "The formation energy is relative to hcp Dy (with weak ferromagnetic 5d moments in r²SCAN; another order or stacking of that metal may lie slightly lower), tetragonal Pa, bcc Mo and O₂ molecules.", "Formation energies here have false steps from one lanthanide to the next. In our tests against measurement, and relative to La₂O₃, the sesquioxides in plain r²SCAN are bound too weakly by 0.4 eV for each Pr, 0.25 for Nd and 0.1 for Sm, and too strongly for Tb to Tm. The steps are smaller in alloys. The energy above the hull mostly cancels these steps. These calculations overstate the lanthanides' contraction. In our r²SCAN tests against measured cells, insulators' volumes were typically 2% too large with Pr or Nd and 1 to 2% too small with Dy to Tm, against 0.5% too large with Y, La or Lu.", "The magnetic order is undecided, since an order that lay near or below parallel spins in rougher runs has no final run on this structure.", "A distortion to a lower symmetry strains the crystal by up to 0.6% and shifts atoms by up to 0.05 Å, which is averaged out in the structure that is given. Before that averaging, Mo has 6 O at 1.99 to 2.11 Å.", "The band gap is indirect, from A to R. Both edges of the gap belong to the majority spin. The least direct gap within one spin lies at R.", "Spin–orbit coupling changes the gap by at most a third, and on average narrows the direct gaps by under a third of the least one, so the bands are taken not to be inverted by it.", "The earlier builds can't add it with PAW files that hold 4f electrons in the core. The two runs' gaps are 0.49 eV with the coupling and 0.49 eV without it. The gap with the coupling is given as it stands, so its difference from the ground state's own gap includes the change of PAW data.", "Without a U, the gap in r²SCAN of a compound with moments on an open d shell can be several times too narrow."]}, "run_times": {"relaxation_and_ground_state": ["The learned potential PET-OMat, first guess at the structure, which DFT may not use (18 atoms): 9 s on 4 vCPUs (AMD EPYC).", "Our DFT code, r²SCAN single point, 6 runs (18 atoms): from 18 s (75 k-points, light settings) to 77 s (144 k-points, spin-polarised) on 4 vCPUs (Intel Xeon), summing to 3.8 min.", "Our DFT code, r²SCAN single point, 11 runs (spin-polarised): from 11 s to 79 s (both of those: 36 atoms, 32 k-points, light settings) on 16 vCPUs, summing to 6.2 min.", "Our DFT code, r²SCAN relaxation, 4 runs (spin-polarised): from 33 s (18 atoms, 64 k-points, 6 steps) to 4.5 min (36 atoms, 84 k-points, 6 steps) on 16 vCPUs (Intel Xeon), summing to 9.6 min.", "Our DFT code, r²SCAN single point with band energies, 2 runs (18 atoms, 168 k-points, spin-polarised): 65 s (bands at 41 k-points) and 85 s (bands at 155 k-points) on 16 vCPUs (Intel Xeon).", "Our DFT code, r²SCAN single point with band energies (18 atoms, 48 k-points, bands at 18 k-points, spin-polarised): 2.6 min on 4 vCPUs (Intel Xeon).", "Our DFT code, r²SCAN+SOC single point with band energies (18 atoms, 48 k-points, bands at 18 k-points, with a search for the band edges over many further k-points): 4.1 min on 4 vCPUs (Intel Xeon).", "Together these used 5.6 vCPU-hours."]}}